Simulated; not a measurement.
{"material": "NiAl(110) on TaN-ended TaN(11−21) (ε-TaN structure)", "family": "metal films on conducting carbides and nitrides", "design": {"metal": "NiAl(110)", "substrate": "epsilon-TaN(11-21):TaN"}, "interface": "NiAl(110) on TaN-ended TaN(11−21) (ε-TaN structure)", "metal_structure": "caesium chloride", "model": "A clean film on a clean face, at 0 K. It is strained to a common cell with at least six of its atoms to a layer, and never to a smaller one or a multiple of that, even where the two lattices match, so it usually meets the face at many different sites. The work of adhesion is the work to part them, or twice the metal's surface energy if that is less. The contact angle follows from it by the Young–Dupré equation.", "method": "r²SCAN+rVV10 with PAW at 450 eV, in the DFT code. The learned potential PET-MAD searched for the face's reconstruction and the film's placing, and DFT relaxed the lowest that it found, with the ceramic's lower half held and the film's outer layers rigid. There is no dipole correction. Each material's crystal and surface energy, and an insulator's band edges, were calculated once beforehand, and aren't among this design's timed runs.", "check_against_measurements": {"summary": "The work of adhesion was compared with published wetting, mostly read at second hand (Samsonov 1980, Xiao 1996, Nicholas 1998, Frage 2002, and others). Nearly all is of liquid drops, whose works were divided by 0.78, the median ratio of the liquids' measured tensions to the calculated surface energies. Only six pairs on these crystals were scored, too few for a verdict. Changes between Ag, Cu, Co and Ni on TiN were 0.89 J/m² off, against 1.68 for predicting none. The one change of substrate was 2.7 J/m² off, against a single doubtful angle for Co on ZrN, so the least change is supported only for a change of metal. On TiN and TiC, Ag, Cu, Co and Sn came out 0.5 to 1.2 J/m² too high. Pairs that reacted in the laboratory or were disputed were left out, though some are allowed here, such as Co on TiC. The angle was not scored, and the height is unchecked. Those six are all on the rock salt structure. Two that were found later, Cu on Mo₂C and Ag on Ti₂SnC, were missed by 0.1 and 0.2 J/m². The second was calculated to wet fully, so its value is just twice silver's surface energy. The other structures are unchecked, as are films of Sb, Bi and compounds.", "properties": {"work of adhesion": {"bar": "missed, with an error in a change of 1.30 J/m² where at most 0.45 was allowed, on 4 independent changes where 8 were needed", "least_change_taken_as_resolved": "1.5 J/m²"}}}, "warnings": ["This face's ending names its highest atoms, or an ionic crystal's highest cation, which needn't make up its whole outer plane.", "The film is perfectly ordered, and none of its elements is let gather at a face. Its contact angle is only formal."], "work_of_adhesion_J_per_m2": 2.91, "work_to_part_J_per_m2": 2.91, "work_to_part_before_sides_relax_J_per_m2": 3.36, "work_to_part_by_PET_MAD_J_per_m2": 2.43, "given_back_as_sides_relax_J_per_m2": {"film": 0.18, "ceramic": 0.27}, "contact_angle_degrees": 63, "metal_surface_energy_J_per_m2": 2.0, "ceramic_surface_energy_mean_of_both_faces_J_per_m2": 3.29, "first_layer_above_highest_ceramic_atom_angstrom": 2.08, "first_layer_to_nearest_ceramic_atom": {"Al–Ta": {"least_angstrom": 2.81, "mean_angstrom": 2.91, "film_atoms": 6, "film_atoms_near_the_least": 6, "near_means_within_angstrom": 0.35}, "Al–N": {"least_angstrom": 2.05, "mean_angstrom": 2.34, "film_atoms": 6, "film_atoms_near_the_least": 3, "near_means_within_angstrom": 0.35}, "Ni–Ta": {"least_angstrom": 2.42, "mean_angstrom": 2.69, "film_atoms": 6, "film_atoms_near_the_least": 5, "near_means_within_angstrom": 0.35}, "Ni–N": {"least_angstrom": 3.04, "mean_angstrom": 3.22, "film_atoms": 6, "film_atoms_near_the_least": 5, "near_means_within_angstrom": 0.35}}, "in_the_top_angstrom_of_a_cell_of_the_bare_face": "3 N and 3 Ta", "area_angstrom2": 70.0, "film_principal_strains": [0.0485, -0.0362], "angle_as_laid_between_film_shortest_in_plane_bond_and_face_shortest_repeat_degrees": 11.5, "k_mesh": [3, 3, 1], "crystals": ["TaN is indexed in P-62m, with a = 5.189 Å, c = 2.904 Å, as DFT relaxed it. It started from the Crystallography Open Database's entry 2106407, which PET-MAD relaxed first.", "NiAl is indexed in Pm-3m, with a = 2.857 Å, as DFT relaxed it. It started from the Crystallography Open Database's entry 9008802, which PET-MAD relaxed first."], "structure_relaxed_by_PET_MAD": {"cell_angstrom": [[5.101, 5.886, 0.0], [-6.792, 5.886, 0.0], [0.0, 0.0, 28.124]], "elements": ["Ta", "Ta", "N", "N", "N", "N", "N", "N", "Ta", "Ta", "Ta", "Ta", "Ta", "Ta", "N", "N", "N", "N", "N", "N", "Ta", "Ta", "Ta", "Ta", "Ta", "Ta", "N", "N", "N", "N", "N", "N", "Ta", "Ta", "Ta", "Ta", "Ta", "Ta", "N", "N", "N", "N", "N", "N", "Ta", "Ta", "Ta", "Ta", "Ta", "Ta", "N", "N", "N", "N", "N", "N", "Ta", "Ta", "Ta", "Ta", "Al", "Al", "Al", "Al", "Al", "Al", "Ni", "Ni", "Ni", "Ni", "Ni", "Ni", "Al", "Al", "Al", "Al", "Al", "Al", "Ni", "Ni", "Ni", "Ni", "Ni", "Ni", "Al", "Al", "Al", "Al", "Al", "Al", "Ni", "Ni", "Ni", "Ni", "Ni", "Ni", "Al", "Al", "Al", "Al", "Al", "Al", "Ni", "Ni", "Ni", "Ni", "Ni", "Ni"], "positions_angstrom": [[-2.614, 10.348, 6.257], [-1.768, 4.462, 6.257], [1.261, 1.68, 6.33], [0.416, 7.566, 6.33], [-1.729, 2.735, 5.5], [-2.574, 8.621, 5.5], [-3.124, 5.948, 6.574], [2.823, 5.948, 6.574], [-1.584, 7.543, 6.729], [-0.738, 1.657, 6.729], [0.792, 5.702, 6.825], [-5.154, 5.702, 6.825], [2.24, 2.652, 7.735], [1.394, 8.538, 7.735], [-1.734, 11.696, 8.11], [-0.888, 5.81, 8.11], [-2.775, 7.854, 8.535], [-1.929, 1.968, 8.535], [1.384, 4.321, 8.486], [-4.562, 4.321, 8.486], [-1.524, 9.669, 8.735], [-0.678, 3.783, 8.735], [3.004, 5.746, 8.731], [-2.943, 5.746, 8.731], [0.846, 0.976, 9.685], [0.0, 6.862, 9.685], [3.655, 4.224, 10.143], [-2.27, 4.247, 10.171], [-4.199, 6.244, 10.457], [1.771, 6.241, 10.432], [-0.007, 2.603, 10.465], [-0.858, 8.514, 10.438], [1.582, 4.066, 10.663], [-4.364, 4.097, 10.67], [-2.99, 8.027, 10.669], [-2.113, 2.141, 10.674], [-2.276, 11.097, 11.687], [-1.393, 5.257, 11.719], [-4.527, 8.499, 12.174], [1.42, 8.498, 12.12], [0.4, 4.517, 12.331], [-0.477, 10.468, 12.368], [-2.376, 6.925, 12.336], [3.64, 6.898, 12.372], [0.159, 2.414, 12.642], [-0.708, 8.314, 12.564], [-4.421, 6.384, 12.642], [1.539, 6.366, 12.564], [-3.662, 9.499, 13.766], [-2.826, 3.601, 13.692], [0.775, 0.895, 14.133], [-0.172, 6.665, 13.699], [-1.783, 8.747, 14.362], [-1.04, 2.918, 14.37], [2.118, 5.365, 14.362], [-3.756, 5.27, 14.37], [0.122, 4.706, 14.433], [-0.762, 10.548, 14.514], [-2.15, 6.676, 14.435], [3.75, 6.634, 14.515], [-0.907, 8.247, 16.469], [1.602, 11.072, 16.415], [-3.098, 10.141, 16.639], [-0.535, 13.098, 16.092], [-5.288, 12.041, 16.47], [-2.843, 14.926, 16.417], [1.524, 8.614, 16.608], [-1.0, 5.703, 16.645], [-0.737, 10.676, 16.929], [-3.321, 7.662, 16.714], [-2.9, 12.551, 16.93], [-5.515, 9.566, 16.711], [0.468, 9.577, 18.632], [-2.147, 6.676, 18.598], [-1.846, 11.583, 18.764], [-4.403, 8.634, 18.643], [-4.161, 13.588, 18.631], [-6.662, 10.588, 18.596], [0.258, 7.149, 18.56], [2.834, 10.121, 18.541], [-1.974, 9.116, 18.63], [0.556, 12.072, 18.612], [-4.27, 11.106, 18.629], [-1.703, 14.03, 18.609], [-0.86, 8.145, 20.604], [1.69, 11.088, 20.604], [-3.124, 10.107, 20.604], [-0.574, 13.05, 20.604], [-5.388, 12.069, 20.604], [-2.838, 15.012, 20.604], [1.547, 8.635, 20.604], [-1.004, 5.692, 20.604], [-0.717, 10.597, 20.604], [-3.268, 7.654, 20.604], [-2.981, 12.559, 20.604], [-5.532, 9.616, 20.604], [0.415, 9.616, 22.624], [-2.136, 6.673, 22.624], [-1.849, 11.578, 22.624], [-4.4, 8.635, 22.624], [-4.113, 13.54, 22.624], [-6.664, 10.597, 22.624], [0.272, 7.164, 22.624], [2.822, 10.107, 22.624], [-1.992, 9.126, 22.624], [0.558, 12.069, 22.624], [-4.256, 11.088, 22.624], [-1.706, 14.031, 22.624]]}, "structure_relaxed_by_DFT": {"cell_angstrom": [[5.101, 5.886, 0.0], [-6.792, 5.886, 0.0], [0.0, 0.0, 28.124]], "elements": ["Ta", "Ta", "N", "N", "N", "N", "N", "N", "Ta", "Ta", "Ta", "Ta", "Ta", "Ta", "N", "N", "N", "N", "N", "N", "Ta", "Ta", "Ta", "Ta", "Ta", "Ta", "N", "N", "N", "N", "N", "N", "Ta", "Ta", "Ta", "Ta", "Ta", "Ta", "N", "N", "N", "N", "N", "N", "Ta", "Ta", "Ta", "Ta", "Ta", "Ta", "N", "N", "N", "N", "N", "N", "Ta", "Ta", "Ta", "Ta", "Al", "Al", "Al", "Al", "Al", "Al", "Ni", "Ni", "Ni", "Ni", "Ni", "Ni", "Al", "Al", "Al", "Al", "Al", "Al", "Ni", "Ni", "Ni", "Ni", "Ni", "Ni", "Al", "Al", "Al", "Al", "Al", "Al", "Ni", "Ni", "Ni", "Ni", "Ni", "Ni", "Al", "Al", "Al", "Al", "Al", "Al", "Ni", "Ni", "Ni", "Ni", "Ni", "Ni"], "positions_angstrom": [[-2.614, 10.348, 6.257], [-1.768, 4.462, 6.257], [1.261, 1.68, 6.33], [0.416, 7.566, 6.33], [-1.729, 2.735, 5.5], [-2.574, 8.621, 5.5], [-3.124, 5.948, 6.574], [2.823, 5.948, 6.574], [-1.584, 7.543, 6.729], [-0.738, 1.657, 6.729], [0.792, 5.702, 6.825], [-5.154, 5.702, 6.825], [2.24, 2.652, 7.735], [1.394, 8.538, 7.735], [-1.734, 11.696, 8.11], [-0.888, 5.81, 8.11], [-2.775, 7.854, 8.535], [-1.929, 1.968, 8.535], [1.384, 4.321, 8.486], [-4.562, 4.321, 8.486], [-1.524, 9.669, 8.735], [-0.678, 3.783, 8.735], [3.004, 5.746, 8.731], [-2.943, 5.746, 8.731], [0.846, 0.976, 9.685], [0.0, 6.862, 9.685], [3.648, 4.215, 10.118], [-2.295, 4.219, 10.112], [-4.185, 6.235, 10.461], [1.774, 6.229, 10.441], [-0.014, 2.616, 10.476], [-0.869, 8.513, 10.455], [1.574, 4.069, 10.662], [-4.372, 4.091, 10.659], [-2.988, 8.014, 10.667], [-2.12, 2.131, 10.665], [-2.262, 11.106, 11.654], [-1.414, 5.223, 11.644], [-4.538, 8.478, 12.146], [1.41, 8.48, 12.094], [0.379, 4.557, 12.331], [-0.46, 10.471, 12.356], [-2.328, 6.904, 12.331], [3.646, 6.915, 12.357], [0.157, 2.432, 12.63], [-0.695, 8.316, 12.572], [-4.401, 6.381, 12.628], [1.546, 6.376, 12.57], [-3.651, 9.504, 13.708], [-2.824, 3.598, 13.662], [0.799, 0.918, 14.103], [-0.084, 6.76, 13.824], [-1.782, 8.792, 14.313], [-1.004, 2.966, 14.343], [2.169, 5.366, 14.308], [-3.71, 5.31, 14.341], [0.148, 4.763, 14.446], [-0.729, 10.565, 14.502], [-2.096, 6.705, 14.444], [3.772, 6.662, 14.5], [-0.838, 8.287, 16.52], [1.623, 11.105, 16.389], [-3.074, 10.172, 16.604], [-0.494, 13.15, 16.056], [-5.26, 12.116, 16.524], [-2.818, 14.955, 16.389], [1.575, 8.672, 16.631], [-0.99, 5.72, 16.635], [-0.711, 10.726, 16.919], [-3.258, 7.679, 16.723], [-2.864, 12.59, 16.918], [-5.514, 9.635, 16.724], [0.487, 9.618, 18.621], [-2.117, 6.704, 18.592], [-1.826, 11.612, 18.745], [-4.376, 8.669, 18.618], [-4.128, 13.617, 18.622], [-6.642, 10.626, 18.591], [0.287, 7.19, 18.557], [2.854, 10.15, 18.544], [-1.958, 9.148, 18.617], [0.579, 12.112, 18.612], [-4.246, 11.13, 18.618], [-1.672, 14.064, 18.611], [-0.836, 8.18, 20.586], [1.715, 11.123, 20.586], [-3.1, 10.142, 20.586], [-0.549, 13.085, 20.586], [-5.364, 12.104, 20.586], [-2.813, 15.047, 20.586], [1.572, 8.671, 20.586], [-0.979, 5.728, 20.586], [-0.692, 10.633, 20.586], [-3.243, 7.69, 20.586], [-2.956, 12.595, 20.586], [-5.507, 9.652, 20.586], [0.44, 9.652, 22.606], [-2.111, 6.709, 22.606], [-1.824, 11.614, 22.606], [-4.375, 8.671, 22.606], [-4.088, 13.576, 22.606], [-6.639, 10.633, 22.606], [0.296, 7.199, 22.606], [2.847, 10.142, 22.606], [-1.968, 9.161, 22.606], [0.583, 12.104, 22.606], [-4.232, 11.123, 22.606], [-1.681, 14.066, 22.606]]}, "run_times": ["search of a film's placings with PET-MAD (108 atoms): 86 s on 16 vCPUs (AMD EPYC).", "r²SCAN+rVV10 relaxation of a slab, 5 runs (48 to 108 atoms): 42 to 289 s each on 16 vCPUs (AMD EPYC, Intel Xeon)."]}